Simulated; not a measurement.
{"molecule": "Se(SH)", "what": "The cross section and rate for the ionisation of (sulfanyl)selenium by electrons, with its polarisability, in the gas", "formula": "HSSe", "ligands": {"SH": "sulfanyl"}, "about": "Each species is calculated as one molecule in vacuum, in its lowest form found. Molecules are chosen to fill series, and some have never been made.", "series": ["The ions of M(SH), in the gas", "The ions of SeX, in the gas"], "method": {"structure": "The lowest form found of the neutral, a doublet, from starts that the learned potential OrbMol-v2 proposed. It was relaxed in ωB97X-D3(BJ), in PySCF.", "cross_section": "The binary-encounter-Bethe (BEB) model of Kim and Rudd (Phys. Rev. A 50, 3954), a formula with no fitted constant, on the binding and kinetic energies of Hartree–Fock orbitals from PySCF 2.15.1. Those are in def2-TZVP. The level with the largest share (95%) of the orbital that ωB97X-D3(BJ)'s ion lacks is moved to ωB97M-V's vertical ionisation energy, as is any that lies above that, and the others keep Hartree–Fock's energies, which are often too deep. The rates depend strongly on those levels, so they're rougher than the peak. It's the total over all the ions that a collision gives, but leaves out excitation followed by autoionisation. Orbitals of like energies are listed together. Atoms beyond Ne have that basis uncontracted, and SBKJC core potentials, after Huo and Kim (Chem. Phys. Lett. 319, 576). Ionisation from those cores is left out.", "on_G₀W₀'s_levels": "The same sum, on ωB97X-D3(BJ)'s orbitals in that basis, with their binding energies from PySCF's G₀W₀ (density-fitted, by analytic continuation), and with no level moved. Each estimates a band of the photoelectron spectrum, without spin–orbit coupling, though beyond about 20 eV a real band often breaks up into satellites. Levels that DFT puts deeper than 40 eV only keep DFT's energies, and are marked so. A level's make-up is Löwdin's, in the free atoms' orbitals. Each spin has levels of its own, which only roughly stand for the ion's multiplets.", "dipole_and_polarisability": "ωB97M-V without its VV10 term, in PySCF, with all electrons in x2c-TZVPPall and diffuse functions. The polarisability is the electronic part alone, from the dipole in small static fields."}, "checks_against_measurements": ["On 13 measured peak cross sections of main-group molecules (etchants, CO2 and halides of Si, Ga, Ge and Sn), BEB on Hartree–Fock's levels is off by a mean of 1.54 Å² (20.6%), and it misses the limits that were set beforehand (20% in values, 50% in their differences, and 85% of those with the right sign). Its mean signed error is -9.8%, and its largest is 3.71 Å². Its differences between related molecules are 38% off, and 10 of the 11 that are clearly not zero have the right sign. On those 13, BEB on G₀W₀'s levels is off by 22.7%, and misses the limits too. On 7 more (alcohols, oxides of nitrogen and C2H2), which are too few to judge, the two are off by 12.5% and 20.6%, or 16.1% and 19.5% with a rough value for SiMe4.", "The rates, and the cross sections away from the peak, aren't checked.", "On 240 measured photoelectron bands up to 20 eV, of 50 small closed-shell molecules with no metal (matched in order), G₀W₀ is off by a mean of 0.24 eV (1.6%) and at most 1.0 eV, which passes the limit of 3% that was set beforehand. On 58 measured first bands of closed shells, many with heavy atoms, G₀W₀ is off by a mean of 0.15 eV (1.3%) and at most 0.5 eV, which passes the limit of 3% that was set beforehand. Radicals' aren't checked.", "On 16 measured polarisabilities (of hydrides, halides, three metallocenes and OsO4), ωB97M-V is off by a mean of 0.31 Å³ (3.6%), which passes the limit of 6% that was set beforehand, as do its trends. It had no case like this one, so this counts as unchecked."], "vertical_ionisation_energy_eV": {"ωB97M-V": 9.11, "PBE0-D3(BJ)": 9.09, "r²SCAN-D4": 9.07, "B2GP-PLYP-D3(BJ)": 9.06, "CCSD(T)": 9.13}, "Hartree–Fock_orbitals_[binding_eV,kinetic_eV,electrons]": [[9.4, 16.5, 1, "moved to the ionisation energy"], [9.9, 16.8, 1], [9.9, 19.4, 1], [11.0, 16.5, 1], [12.7, 18.0, 1], [13.0, 18.2, 1], [13.3, 15.7, 1], [15.6, 18.0, 2], [21.8, 14.0, 1], [23.7, 14.0, 1], [27.9, 10.8, 1], [28.7, 10.5, 1]], "BEB_cross_section_Å²": {"10 eV": 0.131, "12 eV": 0.816, "15 eV": 2.12, "20 eV": 4.16, "30 eV": 6.54, "50 eV": 8.07, "70 eV": 8.07, "100 eV": 7.46, "200 eV": 5.5, "500 eV": 3.04, "1000 eV": 1.8}, "its_peak": {"eV": 59, "Å²": 8.15}, "BEB_rate_coefficient_for_Maxwellian_electrons_m³_per_s": {"kT = 2 eV": {"value": 3.9e-16, "with_the_methods'_highest_and_lowest_ionisation_energies": [3.9e-16, 4e-16]}, "kT = 3 eV": {"value": 2.8e-15, "with_the_methods'_highest_and_lowest_ionisation_energies": [2.8e-15, 2.8e-15]}, "kT = 5 eV": {"value": 1.6e-14, "with_the_methods'_highest_and_lowest_ionisation_energies": [1.6e-14, 1.6e-14]}, "kT = 10 eV": {"value": 6.9e-14, "with_the_methods'_highest_and_lowest_ionisation_energies": [6.9e-14, 6.9e-14]}}, "on_G₀W₀'s_levels": {"G₀W₀_levels_[binding_eV,kinetic_eV,electrons,make-up]": [[9.1, 16.7, 1, "90% Se 4p"], [9.3, 19.3, 1, "58% Se 4p, 41% S 3p"], [9.5, 16.9, 1, "90% Se 4p"], [11.0, 16.3, 1, "76% S 3p, 23% Se 4p"], [12.2, 16.1, 1, "58% S 3p, 41% Se 4p"], [12.5, 18.2, 1, "53% S 3p, 33% Se 4p"], [12.8, 18.3, 1, "54% S 3p, 33% Se 4p"], [14.9, 18.2, 2, "50% S 3p, 22% H 1s"], [19.9, 14.2, 1, "57% Se 4s"], [20.7, 14.2, 1, "55% Se 4s, 22% S 3s"], [24.6, 10.8, 2, "52% S 3s, 29% Se 4s"]], "BEB_cross_section_Å²": {"10 eV": 0.233, "12 eV": 0.969, "15 eV": 2.42, "20 eV": 4.6, "30 eV": 7.22, "50 eV": 8.77, "70 eV": 8.71, "100 eV": 8.02, "200 eV": 5.87, "500 eV": 3.23, "1000 eV": 1.91}, "its_peak": {"eV": 58, "Å²": 8.83}, "BEB_rate_coefficient_for_Maxwellian_electrons_m³_per_s": {"kT = 2 eV": 4.7e-16, "kT = 3 eV": 3.2e-15, "kT = 5 eV": 1.8e-14, "kT = 10 eV": 7.7e-14}, "agreement": "Its first level, at 9.13 eV, is within 1% of ωB97M-V's vertical ionisation energy without its spin–orbit shift. Its peak is 8% above that on Hartree–Fock's levels, and its rate at kT = 3 eV is 16% above theirs."}, "in_ωB97M-V": {"dipole_moment_D": 1.03, "mean_polarisability_Å³": 7.54}, "atoms_in_ωB97X-D3(BJ)_Å": "Se 0.000 0.000 0.000; S -0.283 0.116 2.091; H -0.436 -1.189 2.377", "run_times": ["ωB97X-D3(BJ) relaxations of a neutral species, with its vibrations, and its single points in four functionals and with spin–orbit coupling, and its ions at that structure, its Hartree–Fock orbitals and its dipole in small fields, in PySCF (3 atoms): 142 s on 4 vCPUs (Intel Xeon).", "ωB97X-D3(BJ) single points of a neutral and its cation, with the neutral's Hartree–Fock orbitals and G0W0 levels, in PySCF (3 atoms): 20 s on 4 vCPUs (AMD EPYC)."]}